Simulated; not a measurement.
{"formula": "Na2SO4", "space_group": "Fddd", "property": "relaxed structure and ground state", "method": {"name": "BLYP", "program": "dft", "in_general": "The crystal is relaxed with density functional theory in a plane-wave PAW code, using BLYP, a GGA functional, with spin. DFT starts from a learned potential's guess (PET-MAD or PET-OMat) where that lies near the starting structure, and from the starting structure too where the guess goes far. A few collinear magnetic orders are tried wherever a moment survives, and the relaxation keeps the starting symmetry unless such an order lowers it. All this is at 0 K, for perfectly ordered crystals, without zero-point energy, spin–orbit coupling, a Hubbard U or long-range dispersion forces."}, "structure": {"origin_choice": 2, "cell": {"a": 5.975, "b": 10.085, "c": 12.533}, "sites": [["Na", "16f", 0.125, 0.4394, 0.125], ["S", "8a", 0.125, 0.125, 0.125], ["O", "32h", 0.0207, 0.2869, 0.4427]], "relaxed_in": "BLYP", "starting_structure": "a measured one from the Crystallography Open Database", "before_relaxation": {"space_group": "Fddd", "origin_choice": 2, "cell": {"a": 5.868, "b": 9.829, "c": 12.302}, "sites": [["Na", "16f", 0.125, 0.4416, 0.125], ["S", "8a", 0.125, 0.125, 0.125], ["O", "32h", 0.0207, 0.2862, 0.4428]]}}, "values": {"volume_Å3_per_atom": 13.49, "density_g_per_cm3": 2.5, "formation_energy_eV_per_atom": -1.779, "band_gap_eV": 4.87, "least_direct_gap_eV": 4.89, "magnetic_order": "none"}, "measured": ["Measured at an unlisted temperature: a = 5.868 Å, b = 9.829 Å and c = 12.302 Å (Hawthorne and Ferguson, The Canadian Mineralogist 13, 181, 1975; COD 9004092). The relaxed volume is 6.4% larger. In the measured cell, the relaxed fractional coordinates put every atom within 0.03 Å of its measured place."], "notes_on_the_results": {"notes": ["Relaxed Na₂SO₄: space group Fddd, 14 atoms in the primitive cell, 13.49 Å³ per atom, 2.50 g/cm³", "Neighbours: Na has 6 O (2 at 2.38, 2 at 2.48 and 2 at 2.59 Å). S has 4 O at 1.51 Å. O has 1 S at 1.51 Å and 3 Na (1 at 2.38, 1 at 2.48 and 1 at 2.59 Å). The shortest Na–Na distance is 3.26 Å.", "Formation energy: −1.779 eV per atom, from bcc Na (space group Im-3m), orthorhombic S₈ (space group Fddd) and O₂ molecules.", "Magnetism: no moments survive from a start with parallel spins.", "Band gap (BLYP): 4.87 eV, indirect, from a point near k = (0, 0.29, 0) to Γ. At their nearest, the two edges' k-points lie 0.18 Å⁻¹ apart. The least direct gap is 4.89 eV, at Γ. Here k is in the reciprocal axes of the conventional cell."]}, "run_times": {"this_calculation": ["BLYP single point, 2 runs (14 atoms): 4 s (63 k-points, spin-polarised) and 4 s (245 k-points) on 4 vCPUs (AMD EPYC).", "BLYP relaxation (14 atoms, 63 k-points, 9 steps): 14 s on 4 vCPUs (AMD EPYC).", "BLYP single point with band energies, 2 runs (14 atoms, 63 k-points): 2 s (bands at 14 k-points) and 4 s (bands at 58 k-points) on 4 vCPUs (AMD EPYC).", "Together these used 1.9 vCPU-minutes."]}}